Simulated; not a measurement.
{"material": "ZrAl₃ on AlSb(001)", "family": "metallic compounds on III–V and II–VI semiconductors", "design": {"semiconductor": "AlSb", "face": "(001)", "contact": "ZrAl3"}, "name": "ZrAl₃ on AlSb(001)", "semiconductor": "AlSb", "semiconductor_face": "(001)", "contact": "ZrAl3", "contact_structure": "relaxed from COD 2100751", "contact_space_group": "I4/mmm", "spin": "none, so any magnetic order is left out", "terminating_element": null, "segregated_element": null, "method": "Periodic cells of alternating semiconductor and contact, each with two interfaces and its own orientation of the contact, which takes the strain. The learned potential PET-MAD chose each cell's endings and arrangement. Our DFT code then relaxed all but the semiconductor's middle in r²SCAN (PAW, 480 eV). A barrier joins r²SCAN's Fermi level to the bulk's HSE06 band edges through the electrostatic potential in that middle, with spin–orbit coupling in the valence edge. It and the interface energy are means of the cell's two interfaces. The interface energy is against the bulk semiconductor and the strained contact, whose strain energy is the learned potential's, at the chemical potentials given, which are in the middle of any range that is left free, and against the pure element for any added atoms. That with no reservoir has each cell at the potentials that favour it least, of those that the two crystals allow. A relaxation has settled once its forces are under 0.12 eV/Å and the next step promises under 0.03 eV, or once they are under 0.35 eV/Å and two steps have gained under 0.03 eV.", "check_against_measurements": {"summary": "This method failed its comparison with measurements on such contacts. Against 47 published barriers of cleanly laid contacts on III–V crystals, nearly all pure metals and two on an antimony-covered face, it was 0.30 eV off (root mean square), and 0.19 eV too low on average. The difference between two contacts on one crystal was 0.22 eV off, which is worse than the 0.17 eV of predicting none, though the difference between two semiconductors under one metal did beat that. These compounds, the ordered alloys and interface energies are unchecked. So these values are this method's, and aren't known to be a real contact's.", "properties": {}}, "notes": ["with one cell, the barrier is that of the arrangement found, and another search could give a different one", "every interface is clean and at 0 K; the search lets the outer 3 to 4 Å of each crystal mix, which for a reactive metal can take up most or all of the contact, as that may be only 11 Å thick", "the search is short and can miss the lowest arrangement, and the barriers have no image lowering or band bending", "the k-mesh is shifted to leave out the zone's centre, so states at a band's very edge aren't sampled; a negative barrier means that the Fermi level lies in the band, and its size is rough", "VASP supplied the band edges' small steps from the k-mesh to the true extrema, and the spin–orbit shift"], "electron_barrier_eV": 0.93, "hole_barrier_eV": 0.64, "hse06_band_gap_eV": 1.57, "interface_energy_J_per_m2": 1.26, "interface_energy_with_no_reservoir_J_per_m2": 1.74, "values_are": "means over the cells", "cells_without_a_result": 0, "barrier_standard_error_eV": 0.14, "barrier_standard_error_is": "from the 0.14 eV by which such a contact's cells usually scatter", "chemical_potentials_against_the_elements_eV": {"Al": -0.27, "Sb": -0.27, "Zr": -1.31}, "cells": [{"contact_face": "(001)", "contact_strains_percent": [-2.3, -2.3], "area_angstrom2": 76.4, "formula": "Al78Sb35Zr20", "electron_barrier_eV": 0.93, "hole_barrier_eV": 0.64, "interface_energy_J_per_m2": 1.26, "k_mesh": [4, 4, 1], "largest_force_eV_per_angstrom": 0.096, "relaxation_settled": true, "thickest_mixed_layer_angstrom": 0.0, "contact_atoms": 70, "contact_atoms_over_3.6_angstrom_from_the_semiconductors": 50, "structure_from_the_learned_potential": {"lattice_angstrom": [[8.74, 0.0, 0.0], [0.0, 8.74, 0.0], [-1.745, -3.625, 40.056]], "species": ["Al", "Al", "Al", "Al", "Al", "Al", "Al", "Al", "Al", "Al", "Al", "Al", "Al", "Al", "Al", "Zr", "Zr", "Zr", "Zr", "Zr", "Sb", "Sb", "Sb", "Sb", "Sb", "Sb", "Al", "Al", "Al", "Al", "Sb", "Sb", "Sb", "Sb", "Al", "Al", "Al", "Al", "Sb", "Sb", "Sb", "Sb", "Al", "Al", "Al", "Al", "Sb", "Sb", "Sb", "Sb", "Al", "Al", "Al", "Al", "Sb", "Sb", "Sb", "Sb", "Al", "Al", "Al", "Al", "Sb", "Sb", "Sb", "Sb", "Al", "Al", "Al", "Al", "Sb", "Sb", "Sb", "Sb", "Al", "Al", "Al", "Al", "Sb", "Sb", "Sb", "Sb", "Sb", "Zr", "Zr", "Zr", "Zr", "Zr", "Al", "Al", "Al", "Al", "Al", "Al", "Al", "Al", "Al", "Al", "Al", "Al", "Al", "Al", "Al", "Al", "Al", "Al", "Al", "Al", "Zr", "Zr", "Zr", "Zr", "Zr", "Al", "Al", "Al", "Al", "Al", "Al", "Al", "Al", "Al", "Al", "Zr", "Zr", "Zr", "Zr", "Zr", "Al", "Al", "Al", "Al", "Al"], "cartesian_positions_angstrom": [[4.238, 0.583, -15.073], [1.502, 1.506, -15.061], [2.41, 4.234, -15.037], [5.16, 3.331, -15.026], [3.309, 6.767, -14.989], [0.684, 7.64, -14.977], [6.823, 8.51, -14.958], [7.689, 2.401, -14.954], [5.942, 5.899, -14.939], [8.535, 5.016, -14.927], [3.348, 2.416, -13.53], [5.0, 7.586, -12.992], [8.571, 0.671, -12.953], [1.568, 5.962, -12.959], [6.856, 4.111, -12.848], [2.46, 8.62, -12.789], [5.864, 1.478, -12.667], [0.852, 3.277, -12.644], [7.62, 6.786, -12.599], [4.173, 4.928, -12.597], [3.375, 2.199, -10.943], [7.649, 2.542, -10.573], [6.353, 5.332, -10.181], [6.587, 8.451, -10.131], [2.058, 5.103, -10.105], [2.117, 8.035, -9.968], [8.615, 4.383, -8.602], [4.25, 4.497, -8.574], [4.336, 8.664, -8.536], [8.729, 8.674, -8.454], [4.377, 6.572, -6.886], [4.389, 2.211, -7.07], [-0.031, 6.507, -6.91], [0.019, 2.194, -6.982], [6.555, 2.185, -5.408], [6.555, 6.555, -5.408], [2.185, 2.185, -5.408], [2.185, 6.555, -5.408], [6.555, 4.37, -3.863], [6.555, 0.0, -3.863], [2.185, 4.37, -3.863], [2.185, 0.0, -3.863], [0.0, 0.0, -2.318], [0.0, 4.37, -2.318], [4.37, 0.0, -2.318], [4.37, 4.37, -2.318], [0.0, 2.185, -0.772], [0.0, 6.555, -0.772], [4.37, 2.185, -0.772], [4.37, 6.555, -0.772], [2.185, 6.555, 0.772], [2.185, 2.185, 0.772], [6.555, 6.555, 0.772], [6.555, 2.185, 0.772], [2.185, 0.0, 2.318], [2.185, 4.37, 2.318], [6.555, 0.0, 2.318], [6.555, 4.37, 2.318], [4.37, 4.37, 3.863], [4.37, 0.0, 3.863], [0.0, 4.37, 3.863], [0.0, 0.0, 3.863], [4.37, 6.555, 5.408], [4.37, 2.185, 5.408], [0.0, 6.555, 5.408], [0.0, 2.185, 5.408], [6.568, 2.155, 6.884], [6.564, 6.537, 6.971], [2.169, 2.213, 6.976], [2.171, 6.581, 6.972], [6.668, 0.039, 8.443], [6.512, 4.273, 8.449], [2.225, 0.03, 8.54], [2.114, 4.404, 8.572], [4.51, 0.045, 9.973], [4.349, 4.239, 10.024], [8.621, 4.302, 10.093], [0.044, 0.012, 10.148], [4.915, 6.491, 11.35], [7.87, 6.503, 11.522], [4.291, 2.121, 11.668], [8.677, 2.204, 11.853], [2.005, 7.494, 12.196], [0.697, 4.981, 13.93], [2.398, 1.361, 13.91], [6.023, 3.109, 13.931], [7.786, 8.406, 13.983], [4.132, 6.649, 14.126], [5.102, 0.512, 14.21], [3.328, 4.003, 14.229], [6.792, 5.785, 14.28], [8.591, 2.305, 14.536], [1.557, 7.538, 14.776], [4.202, 2.282, 16.236], [5.951, 7.524, 16.298], [5.068, 4.877, 16.295], [6.779, 1.39, 16.297], [7.686, 4.043, 16.305], [1.609, 3.159, 16.303], [8.502, 6.616, 16.35], [3.382, 8.451, 16.357], [2.456, 5.708, 16.363], [0.669, 0.567, 16.39], [7.68, 8.393, 18.562], [4.196, 6.646, 18.538], [0.697, 4.894, 18.551], [5.939, 3.149, 18.514], [2.447, 1.404, 18.551], [6.814, 5.766, 18.585], [3.323, 4.015, 18.591], [8.562, 2.279, 18.576], [5.067, 0.537, 18.583], [1.568, 7.519, 18.591], [0.694, 0.528, 20.692], [5.938, 7.522, 20.694], [2.445, 5.775, 20.688], [7.685, 4.016, 20.689], [4.198, 2.272, 20.691], [6.814, 1.402, 20.695], [3.321, 8.392, 20.693], [8.562, 6.646, 20.691], [5.071, 4.897, 20.688], [1.567, 3.148, 20.688], [8.561, 2.277, 22.8], [5.074, 0.532, 22.817], [1.576, 7.524, 22.784], [6.811, 5.767, 22.789], [3.332, 4.016, 22.774], [7.685, 8.395, 22.84], [4.2, 6.645, 22.837], [0.7, 4.893, 22.823], [5.943, 3.147, 22.873], [2.449, 1.406, 22.835]]}, "structure_relaxed_in_r2scan": {"lattice_angstrom": [[8.74, 0.0, 0.0], [0.0, 8.74, 0.0], [-1.759, -3.631, 39.966]], "species": ["Al", "Al", "Al", "Al", "Al", "Al", "Al", "Al", "Al", "Al", "Al", "Al", "Al", "Al", "Al", "Zr", "Zr", "Zr", "Zr", "Zr", "Sb", "Sb", "Sb", "Sb", "Sb", "Sb", "Al", "Al", "Al", "Al", "Sb", "Sb", "Sb", "Sb", "Al", "Al", "Al", "Al", "Sb", "Sb", "Sb", "Sb", "Al", "Al", "Al", "Al", "Sb", "Sb", "Sb", "Sb", "Al", "Al", "Al", "Al", "Sb", "Sb", "Sb", "Sb", "Al", "Al", "Al", "Al", "Sb", "Sb", "Sb", "Sb", "Al", "Al", "Al", "Al", "Sb", "Sb", "Sb", "Sb", "Al", "Al", "Al", "Al", "Sb", "Sb", "Sb", "Sb", "Sb", "Zr", "Zr", "Zr", "Zr", "Zr", "Al", "Al", "Al", "Al", "Al", "Al", "Al", "Al", "Al", "Al", "Al", "Al", "Al", "Al", "Al", "Al", "Al", "Al", "Al", "Al", "Zr", "Zr", "Zr", "Zr", "Zr", "Al", "Al", "Al", "Al", "Al", "Al", "Al", "Al", "Al", "Al", "Zr", "Zr", "Zr", "Zr", "Zr", "Al", "Al", "Al", "Al", "Al"], "cartesian_positions_angstrom": [[4.253, 0.599, -15.058], [1.525, 1.526, -15.057], [2.422, 4.23, -15.025], [5.16, 3.316, -15.026], [3.324, 6.77, -14.981], [0.707, 7.654, -14.972], [6.822, 8.518, -14.931], [7.696, 2.401, -14.948], [5.95, 5.898, -14.916], [8.561, 5.018, -14.92], [3.361, 2.413, -13.506], [4.998, 7.58, -12.969], [8.578, 0.669, -12.954], [1.59, 5.99, -12.943], [6.878, 4.102, -12.877], [2.467, 8.634, -12.78], [5.861, 1.5, -12.674], [0.882, 3.287, -12.639], [7.637, 6.771, -12.545], [4.176, 4.91, -12.559], [3.391, 2.172, -10.923], [7.716, 2.486, -10.625], [6.34, 5.325, -10.188], [6.559, 8.406, -10.172], [2.012, 5.125, -10.101], [2.096, 8.042, -9.958], [8.556, 4.392, -8.619], [4.213, 4.462, -8.619], [4.323, 8.644, -8.54], [8.703, 8.72, -8.483], [4.375, 6.537, -6.904], [4.394, 2.197, -7.064], [-0.037, 6.53, -6.932], [0.008, 2.217, -6.975], [6.555, 2.185, -5.408], [6.555, 6.555, -5.408], [2.185, 2.185, -5.408], [2.185, 6.555, -5.408], [6.555, 4.37, -3.863], [6.555, 0.0, -3.863], [2.185, 4.37, -3.863], [2.185, 0.0, -3.863], [0.0, 0.0, -2.318], [0.0, 4.37, -2.318], [4.37, 0.0, -2.318], [4.37, 4.37, -2.318], [0.0, 2.185, -0.772], [0.0, 6.555, -0.772], [4.37, 2.185, -0.772], [4.37, 6.555, -0.772], [2.185, 6.555, 0.772], [2.185, 2.185, 0.772], [6.555, 6.555, 0.772], [6.555, 2.185, 0.772], [2.185, 0.0, 2.318], [2.185, 4.37, 2.318], [6.555, 0.0, 2.318], [6.555, 4.37, 2.318], [4.37, 4.37, 3.863], [4.37, 0.0, 3.863], [0.0, 4.37, 3.863], [0.0, 0.0, 3.863], [4.37, 6.555, 5.408], [4.37, 2.185, 5.408], [0.0, 6.555, 5.408], [0.0, 2.185, 5.408], [6.57, 2.156, 6.895], [6.562, 6.542, 6.981], [2.166, 2.201, 6.976], [2.172, 6.588, 6.986], [6.66, 0.042, 8.47], [6.497, 4.275, 8.467], [2.211, 0.038, 8.563], [2.098, 4.39, 8.561], [4.501, 0.036, 10.015], [4.319, 4.222, 10.041], [8.619, 4.286, 10.106], [0.031, 0.004, 10.197], [4.911, 6.46, 11.345], [7.815, 6.492, 11.536], [4.275, 2.116, 11.722], [8.569, 2.225, 11.926], [1.985, 7.509, 12.252], [0.678, 4.986, 13.911], [2.374, 1.345, 13.947], [6.059, 3.108, 13.923], [7.832, 8.402, 13.959], [4.133, 6.647, 14.138], [5.116, 0.492, 14.222], [3.351, 4.002, 14.245], [6.774, 5.786, 14.306], [8.607, 2.312, 14.608], [1.577, 7.519, 14.818], [4.21, 2.276, 16.251], [5.958, 7.518, 16.322], [5.077, 4.891, 16.317], [6.788, 1.386, 16.32], [7.684, 4.054, 16.336], [1.626, 3.148, 16.343], [8.507, 6.615, 16.38], [3.388, 8.442, 16.386], [2.463, 5.709, 16.39], [0.691, 0.554, 16.426], [7.679, 8.391, 18.52], [4.204, 6.647, 18.511], [0.7, 4.894, 18.509], [5.938, 3.15, 18.479], [2.453, 1.406, 18.514], [6.816, 5.763, 18.608], [3.325, 4.019, 18.597], [8.559, 2.278, 18.581], [5.067, 0.54, 18.602], [1.571, 7.521, 18.607], [0.696, 0.531, 20.661], [5.941, 7.523, 20.666], [2.45, 5.774, 20.656], [7.688, 4.013, 20.662], [4.197, 2.276, 20.666], [6.814, 1.403, 20.667], [3.322, 8.394, 20.668], [8.565, 6.648, 20.664], [5.071, 4.9, 20.665], [1.568, 3.148, 20.664], [8.552, 2.274, 22.732], [5.073, 0.535, 22.747], [1.576, 7.526, 22.713], [6.814, 5.77, 22.725], [3.332, 4.019, 22.711], [7.684, 8.396, 22.829], [4.202, 6.644, 22.823], [0.699, 4.89, 22.806], [5.942, 3.151, 22.872], [2.447, 1.411, 22.834]]}}], "notes_on_the_results": {"notes": ["the search could add or remove atoms at the chemical potentials given, as if from a reservoir, and the interface energy includes what that gained; had the two crystals been their only source, with pure elements left over, the same cells would give 1.74 J/m², or less if those elements reacted in turn"]}, "run_times": ["structure search with the learned potential PET-MAD (133 atoms): 568 s on 16 vCPUs (Intel Xeon).", "r²SCAN relaxation in our DFT code (133 atoms): 110 s on 16 vCPUs (AMD EPYC).", "r²SCAN single point in our DFT code (133 atoms): 380 s on 16 vCPUs (AMD EPYC)."]}